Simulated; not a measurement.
{"material": "amorphous Si₇₉B₂₁ oxynitride with 22% N", "family": "silicate glasses and oxynitrides", "design": {"base": "Si", "second": "B", "second_percent": 21, "third": null, "third_percent": 0, "fourth": null, "fourth_percent": 0, "nitrogen": 22}, "nominal_atomic_percent": {"B": 7.76, "N": 13.87, "O": 49.19, "Si": 29.18}, "method": "One cell of this glass, which learned potentials quenched from the melt and DFT then relaxed. One cell's values scatter about the glass's. Springs kept the hot anions from pairing. So fast a quench leaves more disorder than a real glass has, and the composition may really crystallise or unmix. VASP then calculated the cells in r²SCAN+rVV10 at one k-point, without spin. A cell counts as relaxed if no force is over 0.15 eV/Å. A learned potential proposes how the ions follow a strain or a field, and directions in which it slides are pinned. That can leave one cell's modulus a fifth too high. The moduli are Voigt's averages, an upper bound. Neighbours are counted within 1.32 times the cation's usual distance to its three nearest anions, and their means are over the cations. The mean bond length averages each kind of bond's median. The formation energy is from the elements' crystals and molecules, whose runs had their own cutoff and k-meshes, with no correction. The electrons' responses are plain r²SCAN's. The spectrum is of independent electrons on a finer mesh, with the empty bands raised by HSE06's shift. Tauc's line is fitted where α is 30,000 to 200,000 per cm, and no gap is given where it ends well below the cells' lowest transitions. The index is at 633 nm, from ε∞ in a finite field, with that spectrum's dispersion.", "check_against_measurements": {"summary": "Against measurements on dense films and bulk glasses of oxides and oxynitrides, this method's mean error, and its root-mean-square error in a change, were: density 1% low and 5% (45 cases); Young's modulus 18% low and 21% (29 cases); index 1% high and 3% (34 cases); dielectric constant κ 3% low and 37% (76 cases); Tauc gap 13% low and 23% (31 cases, and 1 with no value). Over amorphous materials of all sorts, they were 1% high and 2% for 50 bond lengths, and 1% high and 13% for 53 coordination numbers. No formation energy or thermal conductivity was compared.", "properties": {"density": {"bar": "met", "least_change_taken_as_resolved": "12%"}, "Young's modulus": {"bar": "missed, with an error in a change of 21% (23% among films), against a bar of 11% and 64% for predicting no change", "least_change_taken_as_resolved": "26%"}, "refractive index": {"bar": "missed, with an error in a change of 4.1% among films, against a bar of 3.5% and 19% for predicting no change", "least_change_taken_as_resolved": "7%"}, "dielectric constant κ": {"bar": "missed, with an error in a change of 37% (45% among films), against a bar of 15% and 90% for predicting no change", "least_change_taken_as_resolved": "45%"}, "Tauc gap": {"bar": "missed, with an error in a change of 23%, against a bar of 9% and 39% for predicting no change", "least_change_taken_as_resolved": "26%"}, "mean bond length": {"bar": "missed, with an error in a change of 2.7% among films, against a bar of 2% and 22% for predicting no change", "least_change_taken_as_resolved": "4%"}, "mean coordination number": {"bar": "missed, with an error in a change of 13% (15% among films), against a bar of 10% and 69% for predicting no change", "least_change_taken_as_resolved": "17%"}}}, "caution": "Some of these results are doubtful; see the notes after them.", "atoms_in_the_cell": {"B": 8, "N": 14, "O": 49, "Si": 29}, "density_g_per_cm3": 2.151, "youngs_modulus_gpa": 77.943, "mean_coordination": 3.703, "mean_bond_length_angstrom": 1.614, "formation_energy_ev_per_atom": -2.377, "static_dielectric_constant": 4.222, "refractive_index": 1.534, "tauc_gap_ev": 5.785, "bulk_modulus_gpa": 47.517, "shear_modulus_gpa": 31.771, "electronic_dielectric_constant": 2.316, "hse06_gap_between_levels_at_gamma_ev": 3.353, "failures": [], "structure_from_the_learned_potential": {"cubic_cell_side_angstrom": 11.314, "positions_angstrom": {"B": [[7.227, 1.72, 3.416], [11.289, 0.131, 4.534], [4.516, 8.92, 2.158], [8.758, 0.423, 4.796], [1.651, 4.26, 7.452], [3.849, 7.147, 0.391], [7.628, 6.429, 7.042], [2.638, 2.862, 5.515]], "N": [[7.598, 2.237, 7.728], [3.304, 2.077, 4.752], [0.415, 1.696, 9.625], [9.819, 0.334, 7.925], [6.014, 5.213, 1.654], [5.299, 9.863, 1.398], [4.453, 7.566, 1.626], [9.671, 8.939, 6.744], [10.124, 11.288, 5.129], [0.867, 10.541, 6.924], [9.987, 7.701, 1.267], [7.116, 7.901, 2.039], [7.716, 7.17, 8.285], [6.022, 1.256, 4.086]], "O": [[5.844, 9.983, 5.104], [4.14, 8.007, 5.715], [6.427, 8.134, 10.664], [5.095, 0.851, 0.001], [11.117, 7.056, 5.085], [3.41, 10.548, 5.624], [1.091, 5.511, 7.34], [8.387, 6.38, 10.806], [9.026, 9.042, 9.549], [7.843, 0.062, 5.717], [5.282, 6.72, 3.87], [7.511, 11.146, 9.226], [1.022, 6.16, 9.866], [3.96, 9.209, 3.38], [3.922, 5.836, 0.012], [8.749, 5.858, 2.21], [5.093, 2.058, 8.925], [5.123, 3.43, 11.162], [1.213, 0.043, 4.305], [2.938, 10.61, 0.559], [1.128, 6.391, 1.063], [3.933, 0.705, 2.444], [1.405, 3.881, 11.126], [9.666, 0.144, 10.615], [0.042, 10.152, 9.294], [5.375, 3.302, 6.629], [6.12, 5.587, 10.071], [5.538, 0.723, 6.773], [0.98, 8.95, 0.293], [10.362, 6.958, 8.419], [1.993, 3.655, 8.586], [2.432, 6.564, 4.265], [4.674, 3.196, 2.754], [1.331, 8.076, 8.023], [7.798, 10.053, 0.393], [0.784, 8.171, 2.851], [10.459, 5.061, 0.172], [8.481, 1.129, 3.686], [9.058, 8.128, 3.989], [6.388, 4.392, 4.361], [2.509, 9.935, 9.392], [1.846, 3.609, 6.213], [3.273, 8.052, 10.886], [7.246, 2.773, 2.55], [2.978, 2.029, 10.422], [8.629, 6.606, 6.081], [6.62, 5.585, 6.764], [1.604, 8.855, 5.093], [4.235, 5.318, 5.697]], "Si": [[8.748, 7.51, 2.509], [5.947, 2.123, 7.573], [9.201, 8.08, 8.266], [10.4, 10.532, 6.801], [9.651, 7.698, 5.46], [8.247, 0.863, 8.203], [3.964, 6.643, 4.841], [1.27, 9.653, 8.396], [8.503, 10.386, 10.302], [5.798, 6.772, 2.328], [6.111, 3.936, 2.806], [5.309, 4.99, 0.05], [1.143, 7.557, 4.288], [0.735, 5.315, 11.211], [1.836, 10.34, 5.558], [4.409, 1.8, 3.542], [4.564, 2.108, 10.425], [2.409, 9.411, 10.947], [7.126, 6.843, 9.908], [1.604, 2.745, 9.933], [5.718, 4.635, 5.828], [0.638, 6.657, 8.404], [10.809, 0.411, 9.456], [4.364, 9.403, 4.943], [6.218, 0.211, 5.428], [6.638, 8.988, 0.753], [0.381, 7.836, 1.319], [4.34, 11.246, 1.081], [9.402, 6.134, 0.698]]}}, "structure_relaxed_by_dft": {"cubic_cell_side_angstrom": 11.324, "positions_angstrom": {"B": [[7.225, 1.715, 3.439], [11.268, 0.115, 4.493], [4.515, 8.932, 2.153], [8.76, 0.403, 4.819], [1.674, 4.276, 7.456], [3.859, 7.167, 0.389], [7.637, 6.421, 7.052], [2.662, 2.851, 5.525]], "N": [[7.606, 2.249, 7.745], [3.283, 2.022, 4.768], [0.402, 1.701, 9.655], [9.842, 0.349, 7.9], [6.012, 5.22, 1.659], [5.304, 9.87, 1.392], [4.462, 7.573, 1.626], [9.687, 8.938, 6.749], [10.117, 11.265, 5.122], [0.878, 10.558, 6.938], [10.005, 7.704, 1.28], [7.123, 7.917, 2.03], [7.74, 7.155, 8.296], [6.024, 1.261, 4.119]], "O": [[5.846, 9.989, 5.114], [4.147, 8.014, 5.724], [6.429, 8.119, 10.665], [5.094, 0.845, 11.304], [11.122, 7.053, 5.082], [3.409, 10.555, 5.627], [1.133, 5.537, 7.349], [8.412, 6.396, 10.82], [9.041, 9.035, 9.556], [7.845, 0.064, 5.765], [5.297, 6.741, 3.878], [7.511, 11.108, 9.136], [1.017, 6.171, 9.881], [3.967, 9.228, 3.379], [3.936, 5.854, 11.319], [8.751, 5.869, 2.219], [5.101, 2.113, 8.937], [5.102, 3.429, 11.2], [1.191, 0.009, 4.311], [2.943, 10.625, 0.58], [1.14, 6.405, 1.069], [3.967, 0.724, 2.442], [1.416, 3.887, 11.139], [9.628, 0.163, 10.571], [0.029, 10.174, 9.299], [5.388, 3.291, 6.609], [6.153, 5.562, 10.09], [5.537, 0.718, 6.806], [0.975, 8.967, 0.3], [10.384, 6.952, 8.411], [1.977, 3.656, 8.596], [2.438, 6.576, 4.275], [4.671, 3.22, 2.811], [1.339, 8.1, 8.057], [7.781, 10.07, 0.348], [0.799, 8.188, 2.858], [10.481, 5.071, 0.187], [8.474, 1.118, 3.712], [9.061, 8.135, 3.992], [6.418, 4.419, 4.368], [2.504, 9.978, 9.416], [1.899, 3.628, 6.226], [3.268, 8.077, 10.904], [7.233, 2.766, 2.561], [2.976, 2.028, 10.416], [8.635, 6.607, 6.087], [6.62, 5.584, 6.78], [1.594, 8.862, 5.109], [4.249, 5.32, 5.691]], "Si": [[8.751, 7.529, 2.508], [5.955, 2.13, 7.583], [9.221, 8.077, 8.268], [10.423, 10.532, 6.798], [9.656, 7.699, 5.463], [8.253, 0.847, 8.139], [3.973, 6.651, 4.845], [1.273, 9.684, 8.414], [8.486, 10.391, 10.262], [5.803, 6.785, 2.333], [6.118, 3.949, 2.82], [5.315, 4.991, 0.054], [1.143, 7.565, 4.299], [0.747, 5.325, 11.229], [1.835, 10.348, 5.568], [4.411, 1.804, 3.57], [4.563, 2.114, 10.433], [2.404, 9.436, 10.967], [7.146, 6.832, 9.916], [1.601, 2.749, 9.942], [5.731, 4.638, 5.832], [0.652, 6.672, 8.414], [10.804, 0.423, 9.447], [4.363, 9.412, 4.945], [6.219, 0.206, 5.457], [6.637, 8.994, 0.735], [0.386, 7.851, 1.331], [4.355, 11.26, 1.084], [9.415, 6.138, 0.709]]}}, "notes_on_the_results": {"known_limit": "Over the 6 cells of amorphous Si₇₉B₂₁ oxynitride with 22% N, 7 of the 47 B atoms have only two neighbours. The learned potential's fast quench often leaves such atoms, so boron's coordination here, and the properties that depend on it, needn't be a real glass's."}, "run_times": ["melt and quench on the learned potential PET-MAD-S 1.6 (with VASP's single points, to correct its pressure), 6 runs (98 to 103 atoms): 6,267 to 6,932 s each on 4 vCPUs (AMD EPYC).", "r²SCAN+rVV10 relaxation in VASP, 6 runs (98 to 103 atoms): 256 to 2,154 s each on 16 vCPUs (AMD EPYC).", "r²SCAN response to a field in VASP, 4 runs (100 to 103 atoms): 1,067 to 2,002 s each on 16 vCPUs (AMD EPYC).", "r²SCAN+rVV10 force constants in VASP, 4 runs (100 to 103 atoms): 436 to 606 s each on 16 vCPUs (AMD EPYC, Intel Xeon).", "r²SCAN+rVV10 elastic constants in VASP, 6 runs (98 to 103 atoms): 652 to 1,296 s each on 16 vCPUs (AMD EPYC, Intel Xeon).", "HSE06 levels in VASP, 4 runs (100 to 103 atoms): 126 to 162 s each on 16 vCPUs (AMD EPYC).", "r²SCAN optical spectrum in VASP, 4 runs (100 to 103 atoms): 464 to 563 s each on 16 vCPUs (AMD EPYC).", "r²SCAN response to a field in VASP (again, by damped steps, as the Born charges had missed their sum rule), 2 runs (100 to 103 atoms): 1,356 to 1,600 s each on 16 vCPUs (AMD EPYC, Intel Xeon)."]}